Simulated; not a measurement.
{"material": "amorphous Al₇₆Si₂₄ oxynitride with 48% N", "nominal_atomic_percent": {"Al": 32.95, "N": 27.19, "O": 29.45, "Si": 10.41}, "how_its_cells_were_made": "The learned potential PET-MAD-S 1.6 cooled 6 melts of about 102 atoms (starting temperature 3900 to 4100 K) at 85 to 91 K/ps, with its pressure corrected to DFT's, to 45% of their starting temperature, and then to 300 K in a few ps. VASP, in r²SCAN+rVV10 without spin, then relaxed each glass's atoms and volume at 0 K. Springs kept the hot anions from pairing. So fast a quench leaves more disorder than a real glass has, and the composition may really crystallise or unmix.", "cell": "Number 5 of 6. One cell's values scatter about the glass's.", "atoms_in_the_cell": {"Al": 33, "N": 27, "O": 29, "Si": 10}, "structure": {"method": "A learned potential's quench, last relaxed in r²SCAN+rVV10 by our DFT code.", "cubic_cell_side_angstrom": 10.265, "positions_angstrom": {"Al": [[1.59, 2.9, 0.38], [0.2, 3.05, 8.1], [3.24, 7.85, 6.45], [4.13, 0.65, 6.72], [9.45, 0.76, 9.02], [5.84, 8.63, 8.44], [7.14, 4.25, 3.06], [7.89, 8.74, 0.73], [6.61, 0.72, 9.8], [3.6, 0.44, 9.8], [8.66, 8.44, 8.31], [1.61, 4.63, 2.77], [5.37, 0.57, 3.08], [9.18, 8.37, 5.34], [0.61, 1.84, 3.18], [9.34, 3.53, 0.91], [2.02, 5.7, 8.79], [1.37, 6.32, 5.41], [1.86, 9.59, 4.96], [9.72, 0.99, 5.85], [4.26, 3.05, 1.62], [4.12, 5.5, 0.8], [2.8, 7.55, 2.82], [8.83, 5.69, 6.71], [3.43, 2.03, 4.59], [4.92, 8.59, 1.11], [9.98, 3.9, 5.14], [1.0, 8.66, 0.09], [9.2, 6.21, 3.7], [4.99, 5.76, 8.14], [10.03, 9.15, 2.79], [1.37, 10.0, 7.93], [3.24, 3.02, 7.84]], "N": [[9.84, 6.64, 5.44], [7.78, 0.28, 0.84], [5.16, 9.69, 9.89], [7.24, 7.76, 9.55], [2.74, 9.65, 6.65], [8.64, 8.15, 3.58], [9.59, 8.13, 1.09], [0.6, 3.25, 2.02], [10.23, 9.22, 8.9], [0.3, 1.23, 7.48], [7.96, 8.67, 6.61], [2.45, 7.8, 4.7], [8.9, 5.36, 0.42], [4.99, 7.29, 7.09], [0.07, 9.72, 4.93], [2.79, 1.43, 0.94], [5.03, 1.07, 4.86], [1.6, 9.06, 2.01], [7.8, 1.21, 5.96], [7.78, 0.06, 8.54], [9.97, 2.42, 9.84], [5.32, 4.64, 2.28], [2.24, 0.88, 3.7], [6.52, 5.18, 9.04], [1.85, 3.81, 8.77], [3.9, 7.21, 1.4], [9.61, 4.09, 6.89]], "O": [[5.64, 9.98, 7.14], [10.22, 2.24, 4.72], [1.1, 6.68, 10.09], [4.16, 9.72, 2.41], [6.52, 8.42, 1.95], [5.35, 1.74, 1.84], [4.66, 3.69, 10.25], [7.42, 6.08, 2.99], [6.6, 2.33, 9.18], [3.11, 2.26, 6.25], [7.99, 2.87, 1.93], [2.96, 5.77, 3.25], [0.39, 6.08, 2.42], [2.13, 6.5, 7.11], [1.24, 4.69, 4.62], [4.82, 5.53, 5.03], [8.88, 4.47, 3.88], [7.17, 5.88, 6.11], [7.14, 0.81, 3.44], [5.99, 7.78, 4.47], [2.34, 9.55, 9.44], [8.94, 6.54, 8.26], [3.7, 5.99, 9.3], [4.78, 3.97, 7.75], [6.59, 3.26, 4.41], [9.64, 0.7, 2.54], [2.73, 4.3, 1.23], [3.53, 3.42, 3.58], [3.85, 1.44, 8.39]], "Si": [[7.08, 7.64, 3.27], [5.8, 3.66, 9.12], [6.66, 1.75, 4.87], [2.62, 0.2, 2.17], [7.31, 10.2, 6.93], [7.85, 6.1, 9.48], [10.07, 6.51, 0.91], [4.32, 4.91, 3.6], [5.86, 6.66, 5.68], [8.1, 1.22, 2.13]]}}, "density": {"method": "The volume that VASP's r²SCAN+rVV10 gave after the learned potential's quench.", "known_error": "It was 4% from the measured density (root mean square) in 45 oxide glasses and dense films.", "g_per_cm3": 3.09}, "thermal_conductivity": {"method": "Calculated by the harmonic theory of Allen and Feldman, in r²SCAN+rVV10 without spin, by our plane-wave PAW DFT code. That relaxed the cell's atoms again at its volume, to 0.003 eV/Å, and found its force constants by perturbation theory, at 500 eV and Γ. They were interpolated to 4×4×4 wavevectors, with the long-ranged forces of the Born charges. A mode's diffusivity sums its couplings to the others by the heat flux, and we gave that sum's delta function a Gaussian's standard deviation of 1.6 meV, which is four spacings of the lower half of the modes. The modes have Bose–Einstein statistics, and the structure is frozen at every temperature. Anharmonicity, the long free paths of sound waves, any electrons' heat and a film's interfaces are left out.", "known_error": "It usually reads low, and it failed its check on films. For about 55 bulk oxide glasses at room temperature, it gave a median 0.8 of the measured value, and 0.65 to 1.1 for eight in ten. About a quarter of those were measured as diffusivities, which we multiplied by our own heat capacities. For 19 oxide and nitride films the median was 0.8 too, but that range was 0.5 to 1.6, and it predicted the changes between one laboratory's films no better than assuming none. In–Zn and In–Ga–Zn oxides read 0.45 to 0.75, and no oxide of Hf or Zr could be checked. Other temperatures are nearly unchecked, and the cold values can be much lower still, as Si₃N₄'s was at 100 K.", "cautions": ["Some of these results are doubtful; see the notes after them."], "at_300_k_w_per_m_k": 1.43, "along_x_y_and_z_at_300_k_w_per_m_k": [1.35, 1.45, 1.48], "by_temperature_w_per_m_k": {"100 K": 0.538, "150 K": 0.865, "200 K": 1.11, "250 K": 1.29, "300 K": 1.43, "400 K": 1.6, "500 K": 1.7, "600 K": 1.76}, "notes_on_the_results": {"cautions": ["In this cell, halving or doubling the Gaussian changes the value at 100 K by 15%."]}}, "dielectric_response": {"method": "Perturbation theory in r²SCAN+rVV10 by our DFT code, on a shifted 2×2×2 mesh, with the ions' part from the harmonic modes at Γ. One soft mode can dominate that part in a cell.", "known_error": "These weren't themselves checked against measurements. In 356 oxide cells both constants were a median 2% above those of a method in VASP, whose static constant erred by about 25% against measured oxides. That one was 1.6 to 1.8 times too high for five of nine films with much La or Zr, and only 0.4 to 0.6 of the four highest measured constants, those of Nb₂O₅, SrTa₂O₆, LaLuO₃ and a bismuth borate.", "electronic_dielectric_constant": 3.52, "static_dielectric_constant": 9.08, "mean_born_charges_e": {"Al": 2.71, "N": -2.32, "O": -2.01, "Si": 3.14}}, "run_times": ["r²SCAN+rVV10 relaxation, perturbation theory with a field and Allen–Feldman sums in our DFT code (99 atoms): 341 s on 16 vCPUs (AMD EPYC)."]}